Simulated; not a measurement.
{"film": "amorphous In–Ga–Zn oxide (In:Ga:Zn = 10:1:1)", "defect": "an oxygen vacancy", "method": "Plane-wave PAW DFT in VASP 6.6.1, with the potentials In_d, Ga_d_GW, Zn, O and H, at 450 eV, in a periodic amorphous cell of about 72 metal atoms, made self-consistent at the one k-point (¼, ¼, ¼). Each run begins with a rough one in PBEsol, which in a charged cell gives a BRMIX warning, as it starts from neutral atoms. Every run is a single point at a structure that r²SCAN relaxed in our DFT code, in a cell that a learned potential had quenched. A defect's structure is a minimum from a search about one site. It needn't be the lowest there, nor its charge the stable one. The cell has one defect for about 100 O, and a uniform background cancels any charge. Its O are matched to the perfect film's by the least movement, which also names any vacant site, and a distance from the defect is from the nearest of that site and its H. r²SCAN and LAK are meta-GGAs, and HSE06 is a screened hybrid. A quadrupole coupling, as NMR sees it, is C_Q = eQV_zz/h, where V_zz is the largest principal value in size of the electric field gradient at the nucleus, with the atoms at rest and no spin. η is that tensor's asymmetry, from 0 to 1, and near 1 the sign of C_Q means little. Q is 2.85783 for ²H, −25.58 for ¹⁷O, 772 for ¹¹⁵In, 107 for ⁷¹Ga and 122 for ⁶⁷Zn, in mb (Pyykkö, Mol. Phys. 116, 1328, 2018), the last good to 8%. The cores are frozen, so their polarisation is left out. The atoms described are any H, any hydroxyl's O, the nearest metal to any H on metal and, where electrons are trapped, the nearby metal or pair of metals whose spheres gain most s electrons in r²SCAN. Beside an H, those must also match the metals that hold the electrons in our DFT code. If that leaves no O or no metal, the most changed one is added, which is that within 4 Å whose 1s level the defect moves most, up or down. In, Ga and Zn count as bonded to O within 2.65, 2.35 and 2.5 Å, and to H within 2.45, 2.2 and 2.25, and H to O within 1.3.", "film's_making": "The film is modelled by 7 cubic, periodic and stoichiometric cells of 177 atoms, with no surface and no hydrogen of their own. A learned potential cooled each from a melt, at 30 K/ps from 1,900 to 700 K, at no pressure. Most compositions were cooled more slowly, but those like this one then tend to crystallise. 1 more of this film's cells was dropped for beginning to crystallise. r²SCAN relaxed the cells to zero pressure, though a cube keeps a shear stress of about 1 GPa, and aged them: it put a vacancy (neutral, and +2) or a proton at each O, or a hydride beside each metal atom, relaxed, undid that and relaxed again, and kept any form that was over 0.04 eV lower with no O–O or metal–metal bond. A wider search can still find lower ones. A sputtered or ALD film isn't made so, and its structure may differ.", "known_errors": "Against PySCF's r²SCAN with all electrons in 11 small molecules, the gradients at In, Ga and Zn were on average 10 to 12% too small with the usual potentials, and 2 to 4% with semicore ones, which free the next s and p shells. With either they were about 4% too small at O, and 3% too large at H. In four cells of amorphous InGaZnO₄, semicore potentials raised In's by 10%, Ga's by 9% and Zn's by 4%. No value here is corrected for that. In five defects' cells with the usual potentials, a cutoff of 600 eV or four k-points moved an element's in r²SCAN by under 1% on average. No larger cell was tried, and no second code has repeated a film.", "lab_check": "Against seven measured couplings of Zn, Ga and O in crystalline oxides and hydroxides, r²SCAN's median miss was 20%, which misses our bar of 15%, LAK's 20% and HSE06's 18%. r²SCAN's were 20 to 26% too small at three Ga, 43% at the one Zn, and up to 17% too large at three O. With semicore potentials, which we tried afterwards, its median miss was 18%. We found none at In or H, or in a film.", "series": "Quadrupole couplings: oxygen vacancies in amorphous In–Ga–Zn oxide (In:Ga:Zn = 10:1:1)", "cell": {"name": "cell 1, site 161", "atoms_with_no_defect": "In60 Ga6 Zn6 O105", "side_Å": 13.34, "film's_density_g/cm³": 6.57}, "charge": "+2", "metals_about_the_vacant_site_in_the_perfect_film": "In4", "atoms_within_4_Å_of_the_defect_or_described_below,_by_their_numbers_in_this_cell,_xyz_in_Å": "the vacant site: 0.00 0.00 0.00; In 7: 1.10 1.11 1.60; O 157: -0.89 -0.18 -2.06; O 160: -1.34 0.64 1.97; O 134: 0.20 2.49 0.25; In 27: -1.27 -1.42 1.63; O 173: -0.01 -2.56 0.11; In 32: -0.98 1.81 -1.53; In 35: 0.49 -1.80 -1.87; O 164: 2.55 -0.44 1.47; O 113: -2.74 -1.84 0.23; O 114: 2.03 -0.61 -2.54; O 172: 0.75 2.43 -2.69; In 4: -3.13 1.56 1.26; O 109: -2.80 2.39 -0.72; In 52: 2.58 1.40 -2.55; O 110: 0.71 1.36 3.61; O 72: -0.16 -2.54 2.99", "nuclei": [{"nucleus": "¹⁷O of atom 160", "is": "the most changed O within 4 Å", "neighbours_(and_how_many_O_each_metal_has)": "In at 2.09 Å (5 O), In at 2.15 Å (5 O), In at 2.31 Å (5 O), In at 2.51 Å (5 O)", "from_the_defect_Å": 2.47, "in_the_perfect_film": "In at 2.06 Å (5 O), In at 2.10 Å (6 O), In at 2.11 Å (5 O)", "moved_from_there_Å": 0.37, "in_the_perfect_film_in_r²SCAN": {"C_Q_MHz": 5.17, "η": 0.36}, "C_Q_MHz": {"r²SCAN": -3.87, "LAK": -3.69, "HSE06": -4.07}, "η": {"r²SCAN": 0.8, "LAK": 0.78, "HSE06": 0.8}}, {"nucleus": "¹¹⁵In of atom 7", "is": "the most changed metal within 4 Å", "neighbours": "O at 2.06, 2.12, 2.13, 2.17 and 2.51 Å; nearest metal In at 3.12 Å", "from_the_defect_Å": 2.24, "in_the_perfect_film": "O at 2.08, 2.13, 2.19, 2.20 and 2.21 Å; nearest metal In at 3.10 Å", "moved_from_there_Å": 0.2, "in_the_perfect_film_in_r²SCAN": {"C_Q_MHz": -201, "η": 0.74}, "C_Q_MHz": {"r²SCAN": 199, "LAK": 196, "HSE06": 213}, "η": {"r²SCAN": 0.49, "LAK": 0.5, "HSE06": 0.48}}], "other_atoms_within_4_Å": {"columns": "the atom (and its neighbours), its distance from the defect in Å, C_Q in MHz in the perfect film in r²SCAN, the same here in r²SCAN, LAK and HSE06, and η here in r²SCAN", "rows": ["O 157 (In3, was In4) 2.26 2.57 5.53 5.12 5.85 0.48", "O 134 (In3) 2.51 4.21 6.14 5.81 6.43 0.20", "In 27 (5 O, was 6 O) 2.51 115 177 176 188 0.89", "O 173 (In4) 2.56 -3.41 -2.63 -2.39 -2.81 0.53", "In 32 (5 O) 2.56 231 -184 -182 -192 0.62", "In 35 (5 O) 2.64 -178 -241 -237 -254 0.93", "O 164 (In3) 2.98 6.03 -6.86 -6.44 -7.18 0.96", "O 113 (In4) 3.30 -2.72 -3.06 -2.81 -3.22 0.10", "O 114 (In3) 3.31 5.62 5.44 4.98 5.77 0.60", "O 172 (In4) 3.70 1.81 1.70 1.57 1.87 0.26", "In 4 (5 O) 3.72 207 224 219 236 0.37", "O 109 (In4) 3.75 -2.13 -1.60 -1.47 -1.69 0.73", "In 52 (5 O) 3.89 -84 -83 -83 -88 0.82", "O 110 (In2Ga) 3.92 3.30 2.61 2.31 2.79 0.40", "O 72 (In3Zn) 3.93 3.50 3.54 3.23 3.80 0.29"]}, "run_times": ["r²SCAN ground state, with core levels and field gradients, in VASP, 2 runs (176 to 177 atoms): 673 to 693 s each on 16 vCPUs (AMD EPYC).", "LAK ground state, with core levels and field gradients, in VASP (176 atoms): 1,068 s on 16 vCPUs (AMD EPYC).", "HSE06 ground state, with core levels and field gradients, in VASP (176 atoms): 7,725 s on 16 vCPUs (Intel Xeon)."]}